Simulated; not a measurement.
{"material": "amorphous SiO₂/largely crystalline HfO₂ with an oxide layer of 75% Pb and 25% Cs", "family": "dipole layers between amorphous silica and largely crystalline hafnia", "design": {"dopant": "Cs", "codopant": "Pb", "share": 75}, "added_cations_1e14_per_cm2": {"Cs": 1.81, "Pb": 5.44}, "method": "Learned potentials made this structure. NEP89 quenched the two films, and PET-MAD relaxed them, and then, with every mass set to 25 u, melted the middle of the stack at 5000 K, held it at 3200 K for 4.5 ps, cooled it to 1400 K in 9 ps and then to 100 K, and relaxed it. r²SCAN at 500 eV (PAW, Γ point, dipole correction) then relaxed it for up to 12 steps, towards 0.12 eV/Å. Atoms tagged 0 stayed where the potentials put them, and those tagged 2 moved as one body. The undoped stacks' and crystalline oxides' values were calculated beforehand in the DFT code, with the same PAW files. A threshold shift is the vacuum step of a blank, which is the same stack with a layer of HfO₂, less this stack's.", "check_against_measurements": "This method missed its check: for six elements, differences between mean shifts were 0.32 V off, where 0.25 was allowed and predicting no change gives 0.44. That supports a large change's direction, and not its size. The other quantities are unchecked. No measured shift was compared for Cs. No measured shift was compared for Pb.", "limits": "There is no silicon channel, gate metal or fixed charge, and the layer was put at the interface by hand. The potentials have no explicit long-range electrostatics. PET-MAD's energies favour large dipoles more than r²SCAN's do, so it probably exaggerates differences between layers. The slab's free faces can set its gap. The melt's height is fixed by an assumed volume for each oxide, which the added thickness mostly repeats.", "note": "This is one small glass. Its step scatters from glass to glass by 0.6 to 1.2 V, depending on the layer, so only the mean of many is a prediction. A state's shares are as the DFT code divides it among the atoms, and another division would give other shares.", "zero_of_the_shifts": "The blank only adds HfO₂ to HfO₂, which should shift nothing, yet its vacuum step lies 0.26 ± 0.05 V from that of the stack with no layer, for an unknown cause. So the zero of these shifts is unsure by about that much, and those from the blank were mostly more negative than the measured ones.", "threshold_shift_of_all_cells_V": {"mean": -1.32, "standard_error": 0.08, "cells": 127, "mean_from_the_stack_with_no_layer": -1.052}, "r2SCAN": {"vacuum_step_hafnia_less_silica_eV": -0.891, "slab_gap_eV": 3.26, "highest_filled_state_shares": {"O": 0.72, "Si": 0.0, "Hf": 0.05, "Cs": 0.02, "Pb": 0.21}, "lowest_empty_state_shares": {"O": 0.42, "Si": 0.0, "Hf": 0.05, "Cs": 0.02, "Pb": 0.5}, "threshold_shift_V": -0.726, "largest_force_left_eV_per_angstrom": 0.507, "dopants": {"Cs": {"effective_coordination_number": 4.55, "oxygen_bond_angstrom": 2.98, "share_of_its_oxygens_on_Si": 0.55, "share_of_its_oxygens_on_Hf": 0.45}, "Pb": {"effective_coordination_number": 3.55, "oxygen_bond_angstrom": 2.34, "share_of_its_oxygens_on_Si": 0.2, "share_of_its_oxygens_on_Hf": 0.8}}, "Si_O_Si_bridges": 46, "oxygens_on_one_Si": 4, "O_O_bonds": 0}, "structure_from_the_learned_potentials": {"cell_angstrom": [10.5, 10.5, 30.0], "elements": "O O O O Si O Si O O O O O Si O O Si Si Si O Si Si O O O Si O Si O O Si O O O Si O O O O O Si Si O O Si O O O O O Si Si O O O O O O Si Si O Si O O O Si Si O O Si O O Si O O Hf Hf O O O O O O O O O Hf Hf O Hf O Hf Hf Hf Hf O O Hf O Hf O O O O O O O O Hf Hf O Hf Hf Hf O O O Hf O O O O O O Hf O Hf O O O O O O Hf Hf O O O Hf O O O O Hf Hf O Cs O Pb Pb Pb O O Pb Pb O O Pb O Cs", "tags": "101100001101111010111001000011101101111100010001011101000000111001010010112112121122211212111222212212111212222211222221211211111212212111122212111111111111111", "positions_angstrom": [[4.077, 7.702, 10.475], [8.443, 6.073, 7.88], [6.122, 5.192, 12.244], [7.15, 1.039, 11.397], [9.724, 2.888, 8.361], [2.887, 0.908, 8.065], [4.263, 3.494, 7.033], [10.034, 6.24, 5.87], [1.03, 9.287, 10.014], [0.998, 0.589, 12.021], [4.219, 4.968, 6.366], [10.081, 6.665, 10.273], [3.656, 1.737, 9.26], [5.266, 5.449, 9.81], [8.678, 3.056, 12.159], [7.697, 0.242, 5.891], [2.102, 1.882, 12.068], [8.454, 5.959, 6.246], [6.654, 9.551, 9.873], [2.169, 4.933, 11.903], [4.898, 5.792, 13.232], [3.634, 6.554, 8.228], [2.22, 6.694, 6.064], [2.802, 1.766, 10.611], [1.938, 1.7, 6.979], [7.77, 4.581, 5.656], [6.352, 8.117, 6.15], [4.83, 7.526, 6.006], [7.864, 5.569, 10.301], [5.939, 0.174, 10.738], [6.708, 3.31, 10.378], [3.028, 2.708, 6.277], [8.928, 8.856, 9.09], [9.141, 5.7, 9.316], [8.655, 2.882, 7.174], [9.014, 2.078, 9.639], [5.377, 5.527, 14.707], [3.477, 5.073, 12.878], [2.969, 1.715, 13.382], [7.972, 2.385, 10.887], [7.491, 9.409, 8.534], [9.236, 10.458, 5.447], [0.541, 7.594, 7.964], [1.193, 9.509, 11.606], [6.641, 9.567, 5.418], [3.904, 3.24, 8.626], [10.012, 4.357, 8.996], [5.08, 9.834, 11.85], [6.643, 8.289, 7.733], [3.881, 6.262, 9.755], [6.476, 4.874, 10.656], [2.637, 9.029, 12.193], [7.672, 0.173, 7.525], [1.069, 6.025, 12.374], [0.144, 10.117, 7.732], [0.609, 8.67, 5.563], [5.844, 3.1, 6.862], [0.024, 8.908, 8.812], [0.727, 7.261, 6.364], [7.322, 1.73, 5.338], [10.252, 6.89, 11.909], [1.528, 3.44, 12.009], [2.695, 5.385, 10.428], [1.306, 0.767, 5.807], [0.179, 10.134, 6.102], [4.138, 8.5, 11.867], [0.671, 2.4, 7.78], [8.997, 6.448, 12.778], [3.73, 6.478, 6.63], [7.495, 7.1, 5.604], [5.038, 1.026, 9.706], [7.357, 3.101, 6.245], [7.569, 1.839, 20.893], [2.57, 3.612, 18.949], [7.446, 7.134, 24.233], [1.199, 3.638, 20.554], [5.24, 7.2, 18.958], [8.594, 1.885, 24.661], [2.941, 9.032, 17.278], [8.92, 3.636, 22.848], [7.881, 3.39, 18.886], [10.444, 8.904, 21.094], [3.343, 5.381, 24.659], [0.946, 3.632, 22.656], [0.907, 8.884, 24.614], [1.087, 0.178, 20.569], [1.572, 2.665, 17.31], [8.595, 8.883, 24.662], [6.533, 3.64, 20.502], [6.194, 3.637, 22.649], [3.836, 8.74, 19.119], [3.788, 1.86, 19.378], [1.111, 7.276, 20.433], [7.446, 3.635, 24.235], [3.349, 8.888, 24.658], [6.153, 8.886, 24.603], [4.785, 8.887, 23.128], [10.269, 1.876, 21.012], [10.037, 8.885, 23.139], [3.348, 1.885, 24.657], [0.344, 7.945, 18.647], [3.665, 3.635, 22.84], [5.016, 8.867, 20.998], [1.28, 0.968, 16.178], [2.67, 6.992, 19.044], [3.67, 7.135, 22.848], [2.367, 1.909, 20.887], [4.785, 1.887, 23.128], [7.449, 0.133, 24.235], [0.904, 1.886, 24.616], [10.037, 1.886, 23.14], [2.199, 3.633, 24.238], [6.403, 0.073, 20.47], [3.626, 2.262, 16.968], [8.918, 7.138, 22.843], [6.148, 5.386, 24.605], [2.199, 7.135, 24.239], [6.196, 7.133, 22.647], [0.948, 7.138, 22.654], [5.077, 5.358, 20.993], [3.668, 0.137, 22.841], [2.125, 0.754, 18.721], [7.52, 8.82, 20.469], [2.203, 0.134, 24.24], [2.337, 5.307, 20.807], [6.41, 7.193, 20.613], [7.598, 0.378, 18.786], [0.08, 3.062, 18.732], [5.072, 1.872, 20.973], [0.901, 5.389, 24.607], [2.367, 9.071, 20.437], [8.591, 5.387, 24.658], [4.782, 5.384, 23.13], [3.798, 5.355, 19.37], [6.153, 1.888, 24.602], [1.247, 4.213, 16.219], [10.344, 5.392, 20.706], [8.933, 1.751, 19.404], [7.512, 5.52, 20.311], [8.921, 0.135, 22.849], [0.947, 0.134, 22.659], [6.196, 0.134, 22.648], [1.033, 9.75, 17.488], [10.033, 5.388, 23.134], [9.995, 9.306, 16.404], [5.766, 8.042, 15.974], [10.24, 0.11, 18.942], [5.328, 3.77, 16.618], [8.245, 4.636, 13.644], [2.267, 6.118, 16.135], [0.069, 8.494, 12.228], [5.126, 3.566, 19.034], [8.698, 8.799, 18.262], [9.133, 5.252, 18.749], [3.96, 5.333, 17.254], [4.695, 7.435, 12.982], [3.361, 0.643, 15.297], [4.847, 0.091, 19.039], [9.379, 0.447, 14.154]]}, "structure_after_r2SCAN": {"cell_angstrom": [10.5, 10.5, 30.0], "elements": "O O O O Si O Si O O O O O Si O O Si Si Si O Si Si O O O Si O Si O O Si O O O Si O O O O O Si Si O O Si O O O O O Si Si O O O O O O Si Si O Si O O O Si Si O O Si O O Si O O Hf Hf O O O O O O O O O Hf Hf O Hf O Hf Hf Hf Hf O O Hf O Hf O O O O O O O O Hf Hf O Hf Hf Hf O O O Hf O O O O O O Hf O Hf O O O O O O Hf Hf O O O Hf O O O O Hf Hf O Cs O Pb Pb Pb O O Pb Pb O O Pb O Cs", "tags": "101100001101111010111001000011101101111100010001011101000000111001010010112112121122211212111222212212111212222211222221211211111212212111122212111111111111111", "positions_angstrom": [[4.035, 7.804, 10.391], [8.443, 6.073, 7.88], [6.115, 5.243, 12.257], [7.08, 1.119, 11.329], [9.724, 2.888, 8.361], [2.887, 0.908, 8.065], [4.263, 3.494, 7.033], [10.034, 6.24, 5.87], [1.027, 9.298, 10.003], [0.926, 0.617, 11.983], [4.219, 4.968, 6.366], [10.135, 6.658, 10.286], [3.636, 1.744, 9.258], [5.334, 5.559, 9.811], [8.714, 3.013, 12.166], [7.697, 0.242, 5.891], [1.987, 1.952, 12.014], [8.454, 5.959, 6.246], [6.676, 9.569, 9.882], [2.215, 4.951, 11.865], [4.89, 5.787, 13.223], [3.634, 6.554, 8.228], [2.22, 6.694, 6.064], [2.805, 1.755, 10.624], [1.938, 1.7, 6.979], [7.77, 4.581, 5.656], [6.352, 8.117, 6.15], [4.83, 7.526, 6.006], [7.903, 5.653, 10.335], [5.913, 0.2, 10.696], [6.751, 3.404, 10.357], [3.028, 2.708, 6.277], [8.928, 8.848, 9.087], [9.161, 5.715, 9.327], [8.655, 2.882, 7.174], [9.006, 2.082, 9.626], [5.264, 5.617, 14.742], [3.517, 4.963, 12.848], [2.749, 1.873, 13.405], [7.977, 2.442, 10.879], [7.491, 9.409, 8.534], [9.236, 10.458, 5.447], [0.541, 7.594, 7.964], [1.174, 9.539, 11.592], [6.641, 9.567, 5.418], [3.904, 3.24, 8.626], [10.012, 4.357, 8.996], [5.086, 9.853, 11.828], [6.643, 8.289, 7.733], [3.923, 6.316, 9.75], [6.512, 4.958, 10.699], [2.633, 9.112, 12.176], [7.672, 0.173, 7.525], [1.21, 6.115, 12.366], [0.144, 10.117, 7.732], [0.609, 8.67, 5.563], [5.844, 3.1, 6.862], [0.024, 8.908, 8.812], [0.727, 7.261, 6.364], [7.322, 1.73, 5.338], [10.321, 6.864, 11.928], [1.455, 3.511, 11.858], [2.758, 5.412, 10.406], [1.306, 0.767, 5.807], [0.179, 10.134, 6.102], [4.11, 8.536, 11.812], [0.671, 2.4, 7.78], [9.157, 6.353, 12.872], [3.73, 6.478, 6.63], [7.495, 7.1, 5.604], [5.016, 1.01, 9.644], [7.357, 3.101, 6.245], [6.139, 1.721, 20.34], [1.099, 3.537, 18.357], [6.013, 7.018, 23.669], [-0.238, 3.521, 19.988], [3.731, 7.077, 18.44], [7.161, 1.768, 24.097], [1.442, 8.853, 16.74], [7.487, 3.52, 22.284], [6.435, 3.27, 18.332], [8.986, 8.778, 20.517], [1.911, 5.265, 24.095], [-0.487, 3.516, 22.091], [-0.526, 8.768, 24.05], [-0.361, 0.038, 20.024], [0.128, 2.651, 16.7], [7.162, 8.766, 24.097], [5.086, 3.53, 19.933], [4.762, 3.52, 22.084], [2.358, 8.637, 18.624], [2.341, 1.748, 18.785], [-0.35, 7.122, 19.888], [6.014, 3.518, 23.671], [1.917, 8.772, 24.094], [4.721, 8.77, 24.038], [3.353, 8.77, 22.564], [8.838, 1.749, 20.431], [8.605, 8.769, 22.575], [1.916, 1.769, 24.093], [-1.124, 7.713, 18.101], [2.232, 3.518, 22.276], [3.558, 8.76, 20.433], [-0.117, 0.884, 15.669], [1.179, 6.84, 18.425], [2.237, 7.019, 22.284], [0.934, 1.824, 20.304], [3.352, 1.77, 22.564], [6.016, 0.017, 23.67], [-0.528, 1.77, 24.052], [8.604, 1.77, 22.576], [0.766, 3.517, 23.674], [4.965, -0.036, 19.898], [2.184, 2.136, 16.547], [7.486, 7.022, 22.279], [4.716, 5.269, 24.041], [0.766, 7.018, 23.675], [4.763, 7.017, 22.082], [-0.485, 7.021, 22.09], [3.652, 5.236, 20.434], [2.236, 0.021, 22.277], [0.724, 0.527, 18.231], [6.06, 8.712, 19.941], [0.771, 0.018, 23.676], [0.923, 5.191, 20.238], [4.966, 7.082, 20.06], [6.145, 0.262, 18.226], [-1.358, 2.924, 18.127], [3.645, 1.771, 20.374], [-0.531, 5.273, 24.042], [0.91, 8.884, 19.94], [7.159, 5.271, 24.094], [3.35, 5.268, 22.566], [2.388, 5.233, 18.795], [4.72, 1.771, 24.038], [-0.287, 4.117, 15.518], [8.897, 5.256, 20.138], [7.476, 1.628, 18.842], [6.07, 5.434, 19.692], [7.489, 0.018, 22.284], [-0.485, 0.018, 22.095], [4.764, 0.018, 22.084], [-0.409, 9.723, 16.911], [8.6, 5.272, 22.57], [8.564, 9.164, 15.884], [4.441, 8.162, 15.734], [8.791, -0.051, 18.395], [3.922, 3.77, 15.98], [8.484, 4.503, 13.857], [0.6, 6.357, 16.082], [0.083, 8.495, 12.22], [3.687, 3.492, 18.453], [7.315, 8.622, 17.752], [7.691, 5.12, 18.147], [2.483, 5.284, 16.637], [4.609, 7.413, 12.881], [2.192, 0.482, 15.078], [3.398, -0.048, 18.457], [8.51, -0.162, 13.422]]}, "run_times": ["melt and quench of 2 cells with the learned potential PET-MAD, 64 runs (159 atoms): 3,173 to 6,071 s each on 4 vCPUs (AMD EPYC).", "r²SCAN relaxation, 127 runs (159 atoms): 117 to 1,198 s each on 16 vCPUs (AMD EPYC, Intel Xeon).", "HSE06 single point, 4 runs (159 atoms): 474 to 796 s each on 16 vCPUs (AMD EPYC, Intel Xeon)."]}